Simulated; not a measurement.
{"formula": "CaTiTeO6", "space_group": "P312", "property": "surface energy and band edges", "of": {"face": "(1 0 -1 1)", "terminations": ["O, with O at 0.15 Å and Ti at 0.57 Å beneath it as cut", "O, with O at 0.21 Å and Te at 0.59 Å beneath it as cut"]}, "method": {"name": "r²SCAN on a slab", "program": "dft"}, "notes": ["The cut breaks 5.8 Ca–O (2.40 Å), 2.9 Te–O (1.93 Å) and 2.9 Ti–O (1.97 Å) bonds per nm², for the two new faces together.", "The slab's two sides differ, so its energy and stress are their means, and any pair of numbers is in the order of the terminations.", "The slab is bare and stoichiometric. A learned potential (PET-OMat) chose its cut.", "The values leave out spin–orbit coupling.", "The remaining notes are on the crystal's structure and ground state.", "In a wide-gap oxide of Ti, V, Nb, Ta, Mo or W, the gap in r²SCAN is typically 0 to 15% below the measured edge of absorption, by our tests."], "caution": "Some of these results are doubtful; see the notes after them.", "values": {"mean_surface_energy_J_per_m2": null, "ionisation_energy_eV": null, "electron_affinity_eV": null}, "structure": {"cell": {"a": 5.16, "c": 5.007}, "sites": [["Ca", "1a", 0, 0, 0], ["Ti", "1d", "1/3", "2/3", 0.5], ["Te", "1f", "2/3", "1/3", 0.5], ["O", "6l", 0.3758, 0.0061, 0.7131]], "relaxed_in": "r²SCAN", "starting_structure": "a calculated one, made by putting other elements into a structure from the Materials Project or the Crystallography Open Database and relaxing it with the learned potential PET-OMat", "slab": {"atoms": 54, "thickness_A": 20.0, "surface_cell": {"a": 5.16, "b": 7.19, "gamma": 69.0}}}, "ground_state": {"method": "r²SCAN", "program": "dft", "energy_above_hull_meV_per_atom": 0, "magnetic_order": "none"}, "notes_on_the_results": {"notes": ["As cut, the slab has an electric field inside, from a polar cut or from charge that passes between its sides, and it wasn't relaxed. Another termination of this face needn't have one. Such a field tilts a slab's levels, and makes its energy depend on its thickness. So its figures are unreliable, and none is given as a value."], "on_the_method": {"known_error": "None applies, since it gives no value."}}, "run_times": {"this_property": ["The learned potential PET-OMat, first guess at the structure, which DFT may not use (9 atoms): 7 s on 4 vCPUs (AMD EPYC).", "The learned potential PET-OMat, screening and relaxations of candidate slabs, 4 runs (at most 128 atoms): from 1.7 min (1 face) to 9.3 min (12 faces) on 16 vCPUs (AMD EPYC), summing to 15 min.", "r²SCAN single point, 10 runs: from 13 s (54 atoms, 6 k-points, cell with vacuum) to 2.5 min (54 atoms, 88 k-points, cell with vacuum) on 16 vCPUs (AMD EPYC), summing to 6.5 min.", "r²SCAN single point, 6 runs: from 9 s (9 atoms, 96 k-points) to 50 s (54 atoms, 4 k-points, cell with vacuum) on 4 vCPUs, summing to 2.2 min.", "r²SCAN relaxation in a fixed cell, 6 runs (cell with vacuum): from 24 s (36 atoms, 8 k-points, 6 steps) to 50 s (81 atoms, 6 k-points, 7 steps) on 16 vCPUs (AMD EPYC), summing to 3.8 min.", "r²SCAN single point with band energies, 3 runs (cell with vacuum): from 61 s (54 atoms, 12 k-points, bands at 22 k-points) to 81 s (81 atoms, 9 k-points, bands at 16 k-points) on 16 vCPUs (AMD EPYC), summing to 3.7 min.", "r²SCAN single point with band energies (9 atoms, 4×4×4 k-mesh, bands at 1 k-point): 5 s on 4 vCPUs (Intel Xeon).", "HSE06 single point with band energies (9 atoms, 4×4×4 k-mesh, bands at 2 k-points): 8 s on 16 vCPUs (AMD EPYC).", "HSE06 single point, 3 runs (cell with vacuum): from 60 s (36 atoms, 6 k-points) to 89 s (54 atoms, 6 k-points) on 16 vCPUs (AMD EPYC), summing to 3.6 min.", "Together these used 9.0 vCPU-hours.", "These runs were for 4 cuts of its faces together."]}}